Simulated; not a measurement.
{"formula": "La2FeSi2", "space_group": "C2/m", "property": "orbital make-up of the electronic states", "method": {"name": "r²SCAN, with Löwdin's projections of the states", "program": "our DFT code", "known_error": "In our tests on 61 crystals, our DFT code and VASP agreed within 0.05 eV on a centre and 1 point on a share nine times in ten, but another choice of orbitals often changes a share by 10 to 60% of itself, and typically moves a centre by 0.1 eV, or by 0.3 for an early metal's d and 0.7 for a metal's p."}, "notes": ["Our DFT code projects the states on free atoms' orbitals, made orthogonal by Löwdin's method, and our own script averages over energy, so counts and shares are approximate.", "A shell's centre is the mean energy of the middle 80% of its filled states, over all its element's atoms, and its marks are the means around their 10% and 90% points. Its count includes its share of the bonds, so a formally empty shell has one too.", "Energies are from the Fermi level, and states are counted down to −12 eV, or −17 for La 5d and Si 3p. A shell may have gaps between its marks, so its centre is a mean and needn't be a level. Weight in a distant band can pull a mark far out, and the centre too.", "Densities of states are of both spins, and are converged to about 5%, except beside narrow peaks and in dips. Those at the Fermi level are averaged over about 0.1 eV, so beside a steep edge they take in its tail.", "The rest of the states lies in shells that aren't named, such as most elements' outer s, or in no orbital, as between the atoms. Most metals' empty p shells aren't projected on, so their neighbours' counts and shares take in part of that weight.", "The d shell of La is wide enough to take in part of the neighbours' states, so its weight in the filled states and at the Fermi level can be too high.", "The f shell of La is empty in the free atom, so its count is mixed in from other states, and its weight in the filled states and at the Fermi level depends much on the projection.", "The remaining notes are on the crystal's structure and ground state.", "r²SCAN puts the magnetic metals Cr, Fe and Co too low in energy beside many of their compounds, so one that has been made can seem unstable, most of all where that element is among its competing phases.", "A non-collinear magnetic order, of which none was calculated, may be lower.", "r²SCAN can give a metal moments that are too large, or that the real one lacks, and can choose the wrong order."], "caution": "The crystal's structure or ground state is in some doubt; see the notes after the results.", "structure": {"cell": {"a": 11.662, "b": 4.288, "c": 10.533, "beta": 119.45}, "sites": [["La", "4i", -0.0002, 0, 0.166], ["La", "4i", 0.1897, 0, 0.6006], ["Fe", "4i", 0.284, 0, 0.1329], ["Si", "4i", 0.3228, 0, 0.9279], ["Si", "4i", 0.4943, 0, 0.3755]], "relaxed_in": "r²SCAN", "starting_structure": "a calculated one from the Alexandria database"}, "values": {"filled_shells": {"La 5d": {"electrons_per_atom": 2.3, "centre_eV": -2.14, "lower_mark_eV": -6.6, "upper_mark_eV": -0.4}, "La 4f": {"electrons_per_atom": 0.2, "centre_eV": -1.59, "lower_mark_eV": -4.7, "upper_mark_eV": -0.3}, "Fe 3d": {"electrons_per_atom": 6.7, "centre_eV": -2.72, "lower_mark_eV": -4.1, "upper_mark_eV": -0.7}, "Si 3p": {"electrons_per_atom": 3.0, "centre_eV": -2.4, "lower_mark_eV": -4.7, "upper_mark_eV": -0.9}}, "states_at_the_fermi_level_per_eV_per_atom": 0.52, "mean_states_per_eV_per_atom_in_ranges_from_the_fermi_level": {"−1.5 to 0 eV": 0.74, "−0.3 to 0 eV": 0.43, "0 to 0.3 eV": 0.78, "0 to 1.5 eV": 0.82}, "shares_at_the_fermi_level_percent": {"La 5d": 41, "Fe 3d": 35, "Si 3p": 11, "La 4f": 5, "the rest": 8}, "states_at_the_fermi_level_per_eV_per_atom_of_its_element": {"La 5d": 0.53, "La 4f": 0.065, "Fe 3d": 0.91, "Si 3p": 0.14}}, "ground_state": {"method": "r²SCAN", "program": "our DFT code", "energy_above_hull_meV_per_atom": 69, "magnetic_order": "antiferromagnetic"}, "notes_on_the_results": {"notes": ["Within 1.5 eV of the Fermi level the density of states, per eV and atom and averaged over about 0.1 eV, is highest (0.98) at −1.15 eV. Within 1.5 eV of the Fermi level it is lowest (0.45) at −0.10 eV.", "The remaining notes are on the crystal's structure and ground state.", "In its magnetic order, a distortion strains the crystal by up to 0.2% and shifts atoms by up to 0.03 Å, which is averaged out in the structure that is given."]}, "run_times": {"this_property": ["Our DFT code, r²SCAN single point with density of states (20 atoms, 120 k-points, 756-point k-mesh for the density of states, spin-polarised): 3.7 min on 16 vCPUs (AMD EPYC)."]}}